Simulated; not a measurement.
{"formula": "Sr2GaGe", "space_group": "Amm2", "property": "electric field gradients and quadrupole couplings", "method": {"name": "r²SCAN", "program": "dft", "known_error": "In our tests on 74 crystals, 83 quadrupole couplings of various elements lay typically 10% from the measured ones, and within 25% four times in five, though small ones can be far off."}, "notes": ["The gradients are for atoms at rest. Vzz is the tensor's principal value of largest size. A coupling is the size of eQVzz/h, for the isotope's tabulated quadrupole moment Q (Stone, IAEA, INDC(NDS)-0833, 2021). A site's number counts its element's sites in the structure's order."], "caution": "Some of these results are doubtful; see the notes after them.", "structure": {"cell": {"a": 4.288, "b": 4.718, "c": 11.808}, "sites": [["Sr", "2a", 0, 0, 0], ["Sr", "2b", 0.5, 0, 0.2788], ["Ga", "2a", 0, 0, 0.7025], ["Ge", "2b", 0.5, 0, 0.5718]], "relaxed_in": "r²SCAN", "starting_structure": "a calculated one from the Open Quantum Materials Database"}, "values": {"sites": {"Sr1": {"Vzz_1e21_V_per_m2": -0.84, "asymmetry": 0.82, "isotope": "87Sr", "quadrupole_coupling_size_MHz": 6.16, "highest_NQR_line_MHz": 0.968}, "Sr2": {"Vzz_1e21_V_per_m2": -2.24, "asymmetry": 0.94, "isotope": "87Sr", "quadrupole_coupling_size_MHz": 16.5, "highest_NQR_line_MHz": 2.54}, "Ga": {"Vzz_1e21_V_per_m2": -2.6, "asymmetry": 0.19, "Vzz_axis": "along c", "isotope": "69Ga", "quadrupole_coupling_size_MHz": 10.7, "highest_NQR_line_MHz": 5.41}, "Ge": {"Vzz_1e21_V_per_m2": -4.86, "asymmetry": 0.89, "isotope": "73Ge", "quadrupole_coupling_size_MHz": 23.1, "highest_NQR_line_MHz": 3.58}}}, "ground_state": {"method": "r²SCAN", "program": "dft", "energy_above_hull_meV_per_atom": 15, "magnetic_order": "none"}, "notes_on_the_results": {"notes": ["By Löwdin's projections, Ga's p orbital along the axis of Vzz holds 0.83 electrons, and the two across it 0.74 each on average. These counts move charge from anions to cations, so they compare only between sites with like neighbours, and to about 0.03 electron. In our tests an imbalance of under 0.2 electron followed the gradient poorly.", "At Sr1, Sr2 and Ge, a coarser mesh of k-points may change the gradient by up to a quarter, or by 0.04 × 10²¹ V/m² where it is small.", "Where the asymmetry is near 1, Vzz's sign and axis say little."]}, "run_times": {"this_property": ["r²SCAN single point with electric field gradients, 2 runs (4 atoms): 17 s (3,456 k-points) and 36 s (8,448 k-points) on 16 vCPUs (AMD EPYC).", "r²SCAN single point (4 atoms, 1,760 k-points): 56 s on 4 vCPUs (AMD EPYC).", "Together these used 18 vCPU-minutes."]}}